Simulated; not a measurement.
{"formula": "Rh4Si5", "space_group": "P2_1/m", "property": "dilute substitutional solute", "of": {"solute": "As"}, "method": {"name": "r²SCAN supercell, relaxed in a fixed cell and corrected for its strain", "program": "dft", "known_error": "In pure non-magnetic metals, plain r²SCAN missed 22 measured heats of solution by 0.13 eV on average and up to 0.5, 32 changes of volume by 0.6 Å³ and up to 3.8, with transition metals' the worst, and 18 bindings with a vacancy by 0.07 eV and up to 0.2, and all three heats at saturation were 0.3 to 0.7 eV too high; no compound was checked."}, "notes": ["One atom of As took the place of one of Si or Rh in a supercell of 108 atoms that repeats every 11.9 Å, and the atoms were relaxed in the fixed cell. Each of nine unlike sites was calculated.", "An element's sites are numbered in the order in which the structure lists them."], "values": {"replaces": "Si", "site": ["Si", "2e", 0.8943, 0.25, 0.4235], "heat_of_solution_from_its_element_eV": 0.43, "chemical_potential_of_the_replaced_atom_for_that_heat_from_its_element_eV": -0.1, "heat_of_solution_at_saturation_eV": 0.58, "change_of_volume_Å3_per_solute_atom": 2.6}, "structure": {"cell": {"a": 5.941, "b": 3.528, "c": 12.334, "beta": 100.03}, "sites": [["Rh", "2e", 0.1065, 0.25, 0.2735], ["Rh", "2e", 0.209, 0.25, 0.0503], ["Rh", "2e", 0.2878, 0.25, 0.7302], ["Rh", "2e", 0.3001, 0.25, 0.5002], ["Si", "2e", 0.0236, 0.25, 0.8601], ["Si", "2e", 0.4653, 0.25, 0.2237], ["Si", "2e", 0.4877, 0.25, 0.9227], ["Si", "2e", 0.6382, 0.25, 0.6356], ["Si", "2e", 0.8943, 0.25, 0.4235]], "relaxed_in": "r²SCAN", "starting_structure": "a calculated one from the Materials Project"}, "ground_state": {"method": "r²SCAN", "program": "dft", "energy_above_hull_meV_per_atom": 0, "magnetic_order": "none"}, "notes_on_the_results": {"notes": ["Its heat of solution on Si5 is 0.43 eV, counted from black As (space group Cmce, not its usual form). That is for the growth of the host that favours the solute most, with a chemical potential, counted from the element at 0 K, of −0.10 eV for Si, in equilibrium with solid RhSi from the Materials Project. The heat would be 0.52 eV on Si1, 0.64 eV on Si4, 1.16 eV on Si3, 1.16 eV on Si2, 1.79 eV on Rh4, 2.42 eV on Rh2, 2.69 eV on Rh3 and 2.78 eV on Rh1, in the growth that favours each. So those differences needn't be site preferences. The As prefers the site of Si5 to that of Rh4 by 1.40 eV where the host is grown poorest in Si, and the site of Si5 to that of Rh4 by 1.33 eV where it is poorest in Rh. At saturation the heat on Si5 is 0.58 eV, with chemical potentials, counted from the elements at 0 K, of −0.15 eV for As and −0.10 eV for Si, in equilibrium with solid RhSi from the Materials Project and solid SiAs (structure by analogy). That heat depends on how stable solid SiAs really is, for which only a predicted structure was used. The higher the heat at saturation, the less dissolves.", "With the As on Si5, relaxing moves the nearest atoms: 6 Rh by 0.03 Å outwards on average; 2 Si by 0.06 Å outwards. The As ends 0.02 Å off the site, and as nearest neighbours has 6 Rh at 2.43 to 2.68 Å and 2 Si at 2.80 Å. By the cell's stress and the host's bulk modulus, each atom of As would swell the crystal by 2.6 Å³, or 19% of a mean atom's volume. This state has no moments, and no run started with one on the solute.", "On Si1 the As would change the volume by +3.3 Å³, and has 6 Rh at 2.44 to 2.65 Å and 1 Si at 2.82 Å. On Si4 it would change the volume by +2.8 Å³, and has 6 Rh at 2.40 to 2.58 Å and 2 Si at 2.68 Å. On Si3 it would change the volume by +2.8 Å³, and has 4 Rh at 2.52 to 2.59 Å and 5 Si at 2.60 to 2.84 Å. On Si2 it would change the volume by +3.1 Å³, and has 4 Rh at 2.35 to 2.42 Å and 4 Si at 2.62 to 2.71 Å. On Rh4 it would change the volume by +6.7 Å³, and has 6 Si at 2.42 to 2.88 Å and 4 Rh at 2.58 to 3.20 Å.", "No site between the atoms was calculated. Each cell was relaxed again after the As had been pushed 0.3 Å off its place, so that no symmetry could hold it. That gained no more than 0.02 eV. A lower form may still have been missed. Zero-point motion and the entropy of vibrations are left out."]}, "run_times": {"this_property": ["Choice of a supercell: 2 s on 16 vCPUs (AMD EPYC).", "r²SCAN single point, 21 runs: from 15 s (18 atoms, 576 k-points) to 18 min (108 atoms, 96 k-points) on 16 vCPUs, summing to 68 min.", "r²SCAN relaxation in a fixed cell, 27 runs (108 atoms, 12 k-points): from 49 s (4 steps) to 3.2 min (6 steps) on 16 vCPUs, summing to 42 min.", "Together these used 29 vCPU-hours.", "Its runs, timed or not, include those on the perfect crystal, but not any shared ones behind its elements' energies and its competing phases."]}}